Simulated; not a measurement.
{"formula": "IrPt3", "space_group": "P4/nmm", "property": "orbital make-up of the electronic states", "method": {"name": "r²SCAN, with Löwdin's projections of the states", "program": "our DFT code", "known_error": "In our tests on 61 crystals, our DFT code and VASP agreed within 0.05 eV on a centre and 1 point on a share nine times in ten, but another choice of orbitals often changes a share by 10 to 60% of itself, and typically moves a centre by 0.1 eV, or by 0.3 for an early metal's d and 0.7 for a metal's p."}, "notes": ["Our DFT code projects the states on free atoms' orbitals, made orthogonal by Löwdin's method, and our own script averages over energy, so counts and shares are approximate.", "A shell's centre is the mean energy of the middle 80% of its filled states, over all its element's atoms, and its marks are the means around their 10% and 90% points. Its count includes its share of the bonds, so a formally empty shell has one too.", "Energies are from the Fermi level, and states are counted down to −12 eV. A shell may have gaps between its marks, so its centre is a mean and needn't be a level. Weight in a distant band can pull a mark far out, and the centre too.", "Densities of states are of both spins, and are converged to about 5%, except beside narrow peaks and in dips. Those at the Fermi level are averaged over about 0.1 eV, so beside a steep edge they take in its tail.", "The rest of the states lies in shells that aren't named, such as most elements' outer s, or in no orbital, as between the atoms. Most metals' empty p shells aren't projected on, so their neighbours' counts and shares take in part of that weight.", "These states are calculated without spin–orbit coupling, which would split Ir 5d and Pt 5d."], "caution": "The crystal's structure or ground state is in some doubt; see the notes after the results.", "values": {"filled_shells": {"Ir 5d": {"electrons_per_atom": 7.8, "centre_eV": -3.96, "lower_mark_eV": -7.0, "upper_mark_eV": -0.9}, "Pt 5d": {"electrons_per_atom": 8.9, "centre_eV": -3.51, "lower_mark_eV": -6.3, "upper_mark_eV": -0.7}}, "states_at_the_fermi_level_per_eV_per_atom": 1.44, "mean_states_per_eV_per_atom_in_ranges_from_the_fermi_level": {"−1.5 to 0 eV": 1.15, "−0.3 to 0 eV": 1.43, "0 to 0.3 eV": 1.33, "0 to 1.5 eV": 0.71}, "shares_at_the_fermi_level_percent": {"Pt 5d": 75, "Ir 5d": 20, "the rest": 4}, "states_at_the_fermi_level_per_eV_per_atom_of_its_element": {"Ir 5d": 1.17, "Pt 5d": 1.45}}, "structure": {"origin_choice": 2, "cell": {"a": 2.757, "c": 15.803}, "sites": [["Ir", "2c", 0.25, 0.25, 0.0573], ["Pt", "2c", 0.25, 0.25, 0.3098], ["Pt", "2c", 0.25, 0.25, 0.5631], ["Pt", "2c", 0.25, 0.25, 0.8188]], "relaxed_in": "r²SCAN", "starting_structure": "a calculated one from the Alexandria database"}, "ground_state": {"method": "r²SCAN", "program": "our DFT code", "energy_above_hull_meV_per_atom": 10, "magnetic_order": "none"}, "notes_on_the_results": {"notes": ["Within 1.5 eV of the Fermi level the density of states, per eV and atom and averaged over about 0.1 eV, is highest (1.49) at −0.10 eV. Within 1.5 eV of the Fermi level it is lowest (0.27) at the upper end of that range.", "The remaining notes are on the crystal's structure and ground state.", "Learned potentials relaxed some other structures of this formula and put them higher, and DFT didn't calculate them, so one may still be lower."]}, "run_times": {"this_property": ["Our DFT code, r²SCAN single point with density of states (8 atoms, 507 k-points, 2,880-point k-mesh for the density of states): 14 s on 16 vCPUs (AMD EPYC)."]}}